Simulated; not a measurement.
{"formula": "CoRuGaAl", "space_group": "F-43m", "property": "relaxed structure and formation energy", "method": {"name": "r²SCAN", "program": "dft", "known_error": "On magnetic metals in our tests, it missed measured formation enthalpies by 0.08 eV per atom and volumes by 2% on average. Its competing phases and elements may have used any of our builds. Put on one zero, their energies agreed within 0.13 meV per atom in nine of ten, but about one magnetic run in fifty ended in another state."}, "notes": ["A learned potential took the relaxation's first steps, and DFT finished it. No distortion of lower symmetry was looked for, except any that an order of spins or orbitals brings, so the crystal may be unstable against one.", "The hull is built from a list of measured and predicted phases of these elements, in the same method. Most of those were relaxed by a learned potential and then loosely by DFT, which in a few left the potential's cell as it was.", "In our tests the cohesive energies of 22 transition metals missed by 0.4 eV per atom on average, and a compound carries its elements' errors in proportion.", "The states at the Fermi level are averaged over about 0.1 eV.", "Our list of phases has no other structure of this formula, so none was compared.", "r²SCAN puts the magnetic metals Cr, Fe and Co too low in energy beside many of their compounds, so one that has been made can seem unstable, most of all where that element is among its competing phases. In our tests, the formation energies of CoSb, Co₂P, Zr₂Co, HfCo₂, FeGe, FeSi and Cr₃Si lay about 0.1 to 0.2 eV per atom above measured ones, but those of Pt's alloys with Cr or Fe (CrPt₃, FePt, FePt₃ and Fe₃Pt) lay about as far below."], "caution": "Some of these results are doubtful; see the notes after them.", "structure": {"cell": {"a": 5.854}, "sites": [["Co", "4a", 0, 0, 0], ["Ru", "4b", 0.5, 0.5, 0.5], ["Ga", "4c", 0.25, 0.25, 0.25], ["Al", "4d", 0.75, 0.75, 0.75]], "relaxed_in": "r²SCAN", "before_relaxation": {"source": "a calculated one from the Alexandria database", "space_group": "F-43m", "cell": {"a": 5.898}, "sites": [["Co", "4a", 0, 0, 0], ["Ru", "4b", 0.5, 0.5, 0.5], ["Ga", "4c", 0.25, 0.25, 0.25], ["Al", "4d", 0.75, 0.75, 0.75]]}}, "values": {"formation_energy_eV_per_atom": -0.453, "energy_above_hull_meV_per_atom": 32, "cohesive_energy_eV_per_atom": 4.82, "band_gap_eV": 0.0, "states_at_fermi_level_per_eV_per_atom": 0.27, "unenhanced_sommerfeld_coefficient_mJ_per_K2_per_mol_of_atoms": 0.62, "density_g_per_cm3": 8.5, "volume_Å3_per_atom": 12.54, "magnetic_order": "antiferromagnetic", "kind_of_order_is_decided_in_this_method": true, "net_moment_μB_per_formula_unit": 0.0, "dimensions_of_bonding": 3, "is_polar": false, "nearest_neighbours_Å": {"Co–Al": 2.53, "Co–Ga": 2.53, "Ru–Ga": 2.53}, "neighbours": {"Co": "4 Ga at 2.53 Å, 4 Al at 2.53 Å and 6 Ru at 2.93 Å", "Ru": "4 Ga at 2.53 Å, 4 Al at 2.53 Å and 6 Co at 2.93 Å", "Ga": "4 Ru at 2.53 Å, 4 Co at 2.53 Å and 6 Al at 2.93 Å", "Al": "4 Co at 2.53 Å, 4 Ru at 2.53 Å and 6 Ga at 2.93 Å"}, "lowest_mixture_of_other_formulas": [{"formula": "CoRuAl2", "space_group": "Fm-3m", "share_of_atoms": 0.5, "formation_energy_eV_per_atom": -0.642, "structure_is_from": "the Materials Project"}, {"formula": "RuGa2", "space_group": "Fddd", "share_of_atoms": 0.375, "formation_energy_eV_per_atom": -0.439, "structure_is_from": "the Materials Project"}, {"formula": "Co", "share_of_atoms": 0.125}], "energy_above_that_mixture_meV_per_atom": 32}, "notes_on_the_results": {"notes": ["The formation energy is relative to ferromagnetic fcc Co (lower in r²SCAN than its usual form), hcp Ru, α-Ga and fcc Al.", "Only some starts reach its moments, and DFT often gives such a metal moments that the real one lacks, so this one's may not be real.", "Its electrons could fill whole bands, but these overlap the next by at least 1.61 eV."]}, "run_times": {"relaxation_and_ground_state": ["The learned potential PET-OMat, first guess at the structure, which DFT may not use (4 atoms): 5 s on 4 vCPUs (AMD EPYC).", "r²SCAN single point, 10 runs: from 4 s (4 atoms, 9×9×9 k-mesh, light settings) to 18 s (8 atoms, 432 k-points, spin-polarised, light settings) on 4 vCPUs (AMD EPYC), summing to 85 s.", "r²SCAN single point (8 atoms, 2,048 k-points, spin-polarised): 16 s on 16 vCPUs (AMD EPYC).", "r²SCAN relaxation, 3 runs (4 atoms): from 7 s (9×9×9 k-mesh, 5 steps) to 18 s (16×16×16 k-mesh, 5 steps) on 4 vCPUs (AMD EPYC), summing to 35 s.", "r²SCAN relaxation (8 atoms, 500 k-points, spin-polarised, 5 steps): 13 s on 16 vCPUs (AMD EPYC).", "r²SCAN single point with band energies (8 atoms, 2,048 k-points, bands at 213 k-points, spin-polarised): 27 s on 16 vCPUs (AMD EPYC).", "Together these used 23 vCPU-minutes."]}}